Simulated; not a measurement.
{"formula": "Y2RuAu", "space_group": "Fm-3m", "property": "Bader charges", "method": {"name": "r²SCAN, with Bader's analysis of the density", "program": "our DFT code", "known_error": "In our tests on over 100 crystals, our DFT code's and VASP's mean charges of an element differed by 0.01 e in the median, and by about 0.3 e at most, in perchlorates, where our DFT code's match a calculation with all the electrons."}, "notes": ["A Bader charge is not an oxidation state: in a salt it's usually smaller, and in an alloy it also counts how the atoms share the space.", "Our own script averages the atoms' charges, and gives any maximum of the density on a bond between two like atoms of a non-metal or metalloid to those atoms.", "Electrons between the atoms, as in an electride, count as an atom's unless the density has a maximum there.", "The values leave out spin–orbit coupling."], "structure": {"cell": {"a": 6.975}, "sites": [["Y", "8c", 0.25, 0.25, 0.25], ["Ru", "4a", 0, 0, 0], ["Au", "4b", 0.5, 0.5, 0.5]], "relaxed_in": "r²SCAN", "starting_structure": "a calculated one from the Materials Project"}, "values": {"mean_charges_e": {"Y": 1.63, "Ru": -1.64, "Au": -1.61}, "mean_basin_volumes_Å3": {"Y": 14.9, "Ru": 27.4, "Au": 27.6}}, "ground_state": {"method": "r²SCAN", "program": "our DFT code", "energy_above_hull_meV_per_atom": 74, "magnetic_order": "none"}, "notes_on_the_results": {"notes": ["The remaining notes are on the crystal's structure and ground state.", "The crystal lies 74 meV per atom above another structure of this formula, one from Alexandria in space group P4/mmm."]}, "run_times": {"this_property": ["Our DFT code, r²SCAN single point with Bader charges (4 atoms, 14×14×14 k-mesh): 11 s on 4 vCPUs (Intel Xeon)."]}}